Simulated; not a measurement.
{"reaction": "[Mo(OH)5]2 → 2 Mo(OH)5", "what": "Splitting the dimer of pentahydroxomolybdenum, in the gas", "ligands": {"OH": "hydroxo"}, "about": "Each species is calculated as one uncharged molecule in vacuum, in its lowest form found, whatever its form in a real solid, liquid or vapour. Molecules are chosen to fill series, and some have never been made.", "series": ["Splitting the dimer of M(OH)5, in the gas", "Splitting the dimer of MoZ5, in the gas"], "method": {"program": "The DFT code, in Gaussian basis sets, with all electrons and scalar relativity (X2C).", "structures": "Shapes, conformers and spins were searched with the learned potential OrbMol-v2. The lowest few of each spin were then relaxed in PBE0-D3(BJ), which also gave the harmonic vibrations. That used x2c-TZVPPall on C and H, and the energies' basis on other atoms.", "energies": "Single points on those structures, each with a search for lower electronic states, in x2c-TZVPPall (quadruple zeta from K on) with added diffuse functions, and with no counterpoise correction. Open shells are unrestricted, and so is a singlet where that lowers it. Each species has the spin that is lowest in ωB97M-V, which is the main method. ωB97M(2) is a double hybrid. Its second-order term can fail badly for a partly filled d shell, above all in the first row.", "CCSD(T)": "On restricted Hartree–Fock orbitals, in x2c-TZVPPall, plus MP2's change on going to x2c-QZVPPall with added diffuse functions. Hf to Hg instead have cc-pwCVTZ-PP and cc-pwCVQZ-PP, with core potentials. The valence is correlated, with any shells just under it, and the rest is frozen. It isn't extrapolated to a complete basis.", "thermal_terms": "An ideal gas at 1 bar, of rigid rotors with PBE0-D3(BJ)'s unscaled harmonic vibrations. The entropy of modes under about 100 cm⁻¹ is damped by Grimme's formula. Only one conformer counts, so entropies and free energies of floppy molecules are rough. All the methods share these terms, and the spin–orbit shift.", "charges_and_bond_orders": "Intrinsic charges and spin populations come from the DFT code's own form of intrinsic atomic orbitals, and bond orders are Wiberg–Mayer indices in similar orbitals.", "spin_orbit_coupling": "Its shift is that of self-consistent two-component PBE0, in a triple-zeta basis with spin–orbit core potentials on heavy atoms. A light degenerate radical has its first-order lowering instead, and a free F, Cl or Br atom has its hydride's shift plus that lowering (an atom's from the DFT code's built-in PBE atom)."}, "check_against_measurements": "This reaction counts as unchecked, as the check had too few cases like it. On 20 measured enthalpies of splitting dimers (halides of Li, Na, K, Al, Ga, In, Sn and Fe, and Al2Me6), ωB97M-V is off by a mean of 5 kJ/mol (3.1%), and passes the marks that were set beforehand.", "check_of_the_search": "Of 139 random reactions that were searched again, with 2.5 times the effort and other random starts, 0 of 263 species and 2 of 32 saddles came out over 4 kJ/mol lower. The largest fall in a barrier was 41 kJ/mol (13%). The reaction enthalpies moved by a mean of 0.1 kJ/mol (0.04%). That leaves out 1 whose repeat hadn't ended.", "doubts": ["Some of these results are doubtful; see the notes after them."], "products_less_reactants": {"enthalpy_at_298_K_kJ_per_mol": {"ωB97M-V": 80.5, "PBE0-D3(BJ)": 64.4, "r²SCAN-D4": 78.7, "ωB97M(2)": 87.6, "CCSD(T)": 92.1}, "agreement": "The 5 values agree on its sign. They span 28 kJ/mol, or 34% of ωB97M-V's.", "its_parts_kJ_per_mol": {"ωB97M-V electronic energy": 87.1, "spin–orbit shift": 0.0, "PBE0-D3(BJ) zero-point energy": -8.4, "heating to 298 K": 1.8}, "PBE0-D3(BJ)_entropy_at_298_K_J_per_mol_K": 219, "ωB97M-V_Gibbs_energy_at_1_bar_kJ_per_mol": {"298 K": 15, "500 K": -30, "700 K": -73}, "D3(BJ)_dispersion's_part_of_PBE0's_value_kJ_per_mol": 20.0}, "ceilings_on_the_rate": {"method": "A rough ceiling, as no path was searched: the equilibrium constant, times the rate at which the two products would rejoin if every collision of hard spheres 5 Å across did so, and at most kT/h. A barrier to rejoining, a change of spin or the need to line up makes the real rate lower, perhaps by powers of ten. It's the forward rate alone, in the high-pressure limit, so a small molecule at a reactor's pressure can be far slower, and a surface far faster. The rates aren't checked against measurements, and an error of 10 kJ/mol changes one 8-fold at 300 °C. The methods share their entropies, whose error can be tenfold too, and isn't in the spread.", "200 °C": {"log10_of_the_rate_per_s": {"ωB97M-V": 11.9, "PBE0-D3(BJ)": 13.0, "r²SCAN-D4": 12.1, "ωB97M(2)": 11.1, "CCSD(T)": 10.6}, "spread_across_methods_in_powers_of_ten": 2.4, "at the cap that kT/h sets": ["PBE0-D3(BJ)"], "in_ωB97M-V": {"set_by": "the products' parting", "ΔH_kJ_per_mol": 78, "log10_of_the_prefactor_of_exp(−ΔH/RT)_per_s": 20.6}}, "300 °C": {"log10_of_the_rate_per_s": {"ωB97M-V": 13.1, "PBE0-D3(BJ)": 13.1, "r²SCAN-D4": 13.1, "ωB97M(2)": 12.8, "CCSD(T)": 12.4}, "spread_across_methods_in_powers_of_ten": 0.7, "at the cap that kT/h sets": ["ωB97M-V", "PBE0-D3(BJ)", "r²SCAN-D4"]}, "400 °C": "In every method it's at the cap that kT/h sets, 10^13.1 per s, so the energies don't limit it."}, "species": [{"species": "[Mo(OH)5]2", "name": "pentahydroxomolybdenum dimer", "formula": "H10Mo2O10", "spin": "triplet", "⟨S²⟩_in_ωB97M-V": 2.007, "spins_tried": ["singlet", "triplet"], "electronic_energies_of_other_low_spins_over_this_one_kJ_per_mol": {"broken-symmetry singlet (a mixture of spins, with ⟨S²⟩ = 1.01 in ωB97M-V)": {"ωB97M-V": 0.1, "PBE0-D3(BJ)": 0.0, "r²SCAN-D4": 0.1, "ωB97M(2)": 0.1}}, "starts_relaxed": {"by the learned potential": 93, "by DFT, until clearly higher": 7}, "in_PBE0-D3(BJ)": {"bonds_to_the_centre": [{"ligand": "OH", "count": 2, "distances_Å": {"Mo–O": 1.908}, "bond_order": 0.87, "relaxed_force_constant_N_per_m": 339, "ligand's_intrinsic_charge_e": -0.38}, {"ligand": "OH", "count": 2, "distances_Å": {"Mo–O": 1.877}, "bond_order": 0.98, "relaxed_force_constant_N_per_m": 387, "ligand's_intrinsic_charge_e": -0.32}, {"ligand": "OH", "count": 2, "binds": "bridging", "distances_Å": {"Mo–O": [2.042, 2.199]}, "sum_of_those_bonds'_orders": 0.88, "ligand's_intrinsic_charge_e": -0.41}, {"ligand": "OH", "count": 2, "distances_Å": {"Mo–O": 1.945}, "bond_order": 0.76, "relaxed_force_constant_N_per_m": 267, "ligand's_intrinsic_charge_e": -0.43}, {"ligand": "OH", "count": 2, "distances_Å": {"Mo–O": 1.848}, "bond_order": 1.01, "relaxed_force_constant_N_per_m": 398, "ligand's_intrinsic_charge_e": -0.28}], "angles_degrees": {"O–Mo–O": [72, 77, 78, 83, 86, 91, 96, 101, 104, 108, 150, 155, 178]}, "distance_between_the_centres_Å": 3.438, "bond_order_between_the_centres": 0.0, "centre's_charge_e": {"intrinsic": 1.83, "Bader": 2.67}, "centre's_intrinsic_spin_population": 0.95, "dipole_moment_D": 0.14, "highest_filled_level_eV": -6.73, "orbital_gap_eV": 4.04, "zero_point_energy_kJ_per_mol": 374.3, "entropy_at_298_K_J_per_mol_K": 566, "strongest_harmonic_infrared_bands_[cm⁻¹,km/mol]": [[523, 386], [644, 456], [659, 567], [767, 397], [3884, 324]], "atoms_Å": "Mo 0.000 0.000 0.000; O 0.216 1.895 0.000; H -0.023 2.376 -0.799; O -0.411 0.165 1.824; H -0.273 1.064 2.143; O 0.518 -0.114 -2.134; H 1.068 0.653 -2.342; O -1.018 -1.657 0.050; H -1.129 -2.032 0.928; O 1.731 -0.642 0.069; H 2.136 -1.021 -0.715; Mo -1.167 0.270 -3.223; O -1.367 -1.624 -3.126; H -1.168 -2.054 -2.286; O -0.777 0.018 -5.041; H -0.912 -0.897 -5.312; O -1.672 0.458 -1.082; H -2.255 -0.284 -0.878; O -0.159 1.927 -3.366; H -0.049 2.249 -4.265; O -2.903 0.901 -3.301; H -3.298 1.330 -2.538"}}, {"species": "Mo(OH)5", "name": "pentahydroxomolybdenum", "formula": "H5MoO5", "spin": "doublet", "⟨S²⟩_in_ωB97M-V": 0.754, "starts_relaxed": {"by the learned potential": 40, "by DFT, until clearly higher": 1}, "in_PBE0-D3(BJ)": {"bonds_to_the_centre": [{"ligand": "OH", "count": 4, "distances_Å": {"Mo–O": 1.9}, "bond_order": 0.9, "relaxed_force_constant_N_per_m": 351, "ligand's_intrinsic_charge_e": -0.37}, {"ligand": "OH", "count": 1, "distances_Å": {"Mo–O": 1.844}, "bond_order": 0.96, "relaxed_force_constant_N_per_m": 424, "ligand's_intrinsic_charge_e": -0.32}], "angles_degrees": {"O–Mo–O": [83, 84, 107, 108, 112, 136, 145]}, "centre's_charge_e": {"intrinsic": 1.84, "Bader": 2.62}, "centre's_intrinsic_spin_population": 0.96, "dipole_moment_D": 1.46, "highest_filled_level_eV": -6.71, "orbital_gap_eV": 4.44, "zero_point_energy_kJ_per_mol": 183.0, "entropy_at_298_K_J_per_mol_K": 392, "strongest_harmonic_infrared_bands_[cm⁻¹,km/mol]": [[552, 274], [676, 462], [848, 262], [881, 227], [3834, 336]], "atoms_Å": "Mo 0.000 0.000 0.000; O 0.353 -0.646 1.752; H 0.300 0.046 2.419; O -0.756 -1.725 -0.263; H -0.585 -2.301 0.489; O -1.362 0.528 -1.222; H -1.821 -0.225 -1.608; O 1.628 0.182 -0.846; H 1.715 0.500 -1.748; O -0.511 1.583 0.922; H -1.151 2.095 0.416"}}], "notes_on_the_results": {"doubts": ["In ωB97M-V the broken-symmetry singlet (a mixture of spins, with ⟨S²⟩ = 1.01 in ωB97M-V) of [Mo(OH)5]2 is only 0 kJ/mol higher, which is too little to be sure of its spin."], "remarks": ["The dimer is bridged by 2 OH."]}, "run_times": ["search over shapes, conformers and spins, with the learned potential OrbMol-v2, 2 runs (11 to 22 atoms): 60 to 594 s each on 4 vCPUs (AMD EPYC, Intel Xeon).", "PBE0-D3(BJ) relaxations and vibrations, in the DFT code (22 atoms): 2,093 s on 32 vCPUs (AMD EPYC).", "single points in four functionals, with PBE0's charges and bond orders, in the DFT code, 2 runs (22 atoms): 302 to 412 s each on 16 vCPUs (AMD EPYC).", "PBE0-D3(BJ) relaxations and vibrations, in the DFT code (11 atoms): 245 s on 4 vCPUs (AMD EPYC).", "single points in four functionals, with PBE0's charges and bond orders, in the DFT code (11 atoms): 135 s on 4 vCPUs (AMD EPYC).", "PBE0 single points without and with spin–orbit coupling, in the DFT code (22 atoms): 308 s on 8 vCPUs (AMD EPYC).", "CCSD(T) in a triple-zeta basis, and MP2 in a quadruple-zeta one, in the DFT code (22 atoms): 203 s on one H200.", "PBE0 single points without and with spin–orbit coupling, in the DFT code (11 atoms): 68 s on 4 vCPUs (AMD EPYC).", "CCSD(T) in a triple-zeta basis, and MP2 in a quadruple-zeta one, in the DFT code (11 atoms): 408 s on 16 vCPUs (AMD EPYC)."]}